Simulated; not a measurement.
{"formula": "YOF", "space_group": "R-3m", "property": "barrier to an ion's migration", "of": {"ion": "F", "charge": -1, "mechanism": "interstitial", "path": "the easiest that leads in all three directions"}, "method": {"name": "r²SCAN in a supercell, on paths from nudged elastic bands in the learned potential PET-MAD", "program": "The DFT code, with UPET 0.3.1 and ASE 3.30 for the paths", "known_error": "For insulators' own interstitials we have compared only four barriers with measurements, and plain r²SCAN was 0.2 to 0.4 eV too low for F in three fluorites, and 0.06 for Ag in AgBr; the highest of those barriers is about 1.0 eV."}, "notes": ["The barrier is the least energy, above the lowest form of one isolated interstitial, at which the hops that were found join into one network in three directions. The energy to make the interstitial, its binding to other defects, and zero-point motion are left out.", "The supercell has 96 atoms and repeats every 10.8 Å, with the crystal's lattice held. The interstitial is made by adding F⁻, against a uniform background charge, so no polaron goes with it.", "The potential's own values, the hops' lengths, the neighbours at the saddle and the size corrections come from structures that the learned potential PET-MAD relaxed and DFT didn't. The potential was trained on r²SCAN, and has no notion of charge.", "Each energy has its own size correction, for the strain between the defect and its periodic copies, which the potential finds in a cell of 192 atoms.", "Fixed settings of the search for hops, unless a run says otherwise: BFGS relaxes the defect's forms to 0.015 eV/Å or for 150 steps, whichever comes first. A band starts with 5 to 9 images between its ends, and has springs of 1 eV/Å² and the improved tangent. FIRE moves it to 0.3 eV/Å or for 25 steps, and then, with its top image climbing and looser limits for the others, to 0.04 eV/Å or for 80 steps. A band that passes a resting place is split there. A top image that hasn't settled is then moved on its own, by BFGS. A hop is given up if its ends relax to other places, if over 0.12 eV/Å is left on its top image, or if an atom jumps over 2.2 Å between images. In a larger cell BFGS relaxes each form and saddle to 0.01 eV/Å or for 110 steps, with a saddle kept from moving along its band. Any band still running 120 minutes into the search is stopped, and so is any relaxation at 180 minutes.", "Fixed settings of DFT's correction of a hop: it takes up to 10 quasi-Newton steps, which start from the potential's force constants and move no atom over 0.2 Å. They end once the next is predicted to change the energy by under 0.02 eV, or 0.06 after the last that is allowed, and that change is added. A saddle whose first forces reach 0.15 eV/Å (rms) is also tested by a step off it.", "The remaining notes are on the crystal's structure and ground state.", "The gap in r²SCAN is typically 20 to 30% too narrow, by our tests."], "caution": "Some of these results are doubtful; see the notes after them.", "values": {"barrier_in_all_three_directions_eV": 1.4, "hops_calculated_in_DFT": [{"between": "form A and form B", "atoms_move_by_Å": [2.46, 2.29], "saddle_above_the_lowest_form_eV": 1.4}], "neighbours_of_the_ion_that_moves_farthest": {"at_the_limiting_saddle": "3 Y at 2.20 Å and 3 O at 2.36 to 2.58 Å", "nearest_other_atom_there": "F at 2.31 Å", "nearest_Y_there_had_they_not_moved": "2.12 to 2.23 Å"}, "size_correction_in_the_barrier_eV": 0.06, "by_the_learned_potential_alone": {"barrier_in_all_three_directions_eV": 1.26, "energies_along_the_limiting_hop_without_size_correction_eV": [0.0, 0.3, 0.73, 1.06, 1.2, 0.92, 0.62], "limiting_hop_bows_by_Å": 0.0}}, "structure": {"cell": {"a": 3.797, "c": 18.904}, "sites": [["Y", "6c", 0, 0, 0.2415], ["O", "6c", 0, 0, 0.1213], ["F", "6c", 0, 0, 0.3695]], "relaxed_in": "r²SCAN", "starting_structure": "a measured one from the Crystallography Open Database"}, "ground_state": {"method": "r²SCAN", "program": "dft", "energy_above_hull_meV_per_atom": 0, "magnetic_order": "none"}, "notes_on_the_results": {"notes": ["As the potential relaxes it, without DFT, the interstitial can rest in several forms. Form A is at (0.33, 0.67, 0.17), with 6 O at 2.47 Å and 6 Y at 2.54 Å. Form B, which is 0.64 eV higher, is at (0.67, 0.33, 0.33), with 2 O at 2.44 Å, 6 Y at 2.71 Å and 6 F at 2.43 Å.", "For the interstitial and the saddle, DFT's energy is that of a structure which the potential relaxed and DFT didn't, since DFT's forces on it were already small.", "On the potential's interstitial and saddle, r²SCAN found forces of 0.07 eV/Å (rms), so small that the energy to be gained by relaxing was only estimated.", "The easiest path, which crosses the crystal in the ab plane, takes 1.14 eV, by a calculation that rests partly on structures which only the potential relaxed.", "In the supercell the potential has 0.94 eV for the saddle that limits its own easiest path, and on the same structures, with no atom moved, a second potential, PET-OMat, has 1.05 eV.", "The search follows a limited number of forms and hops, and can miss a lower path. Of 5 candidate hops, 3 were followed to a saddle."]}, "run_times": {"this_property": ["The learned potential PET-MAD, relaxations and nudged elastic bands for an interstitial's hops (97 atoms, at least 3 paths, minima and saddles relaxed again with 193 atoms): 9.5 min on 16 vCPUs (Intel Xeon).", "The learned potential PET-MAD, finite-difference Hessian to precondition DFT's steps, 2 runs (97 atoms): 92 s to 1.8 min each on 4 vCPUs (Intel Xeon).", "r²SCAN single point, 2 runs (97 atoms, 1 k-point, charged cell): 23 to 60 s each on 4 vCPUs.", "Together these used 2.8 vCPU-hours."]}}